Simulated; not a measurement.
{"formula": "Pb4Te3I2", "space_group": "C2/m", "property": "effective masses", "method": {"name": "r²SCAN+rVV10 without spin–orbit coupling or phonons, as the bare bands' conductivity masses, averaged over each edge's carriers at 300 K", "program": "The DFT code and BoltzTraP2 26.3.1", "known_error": "In our tests on two lead chalcogenides, of whose gaps spin–orbit coupling takes much, masses without it were about four times the measured ones or more."}, "notes": ["A carrier's mass is the harmonic mean over directions.", "The distance to the next band is the least at one k-point, among the states within 0.1 eV of the edge.", "Coordinates of k are in the reciprocal axes of the conventional cell.", "The remaining notes are on the crystal's structure and ground state.", "Without spin–orbit coupling, the gap in r²SCAN+rVV10 of a compound of Pb, Bi or Po can be far wider than the real one, as it is in PbTe and Bi₂Te₃.", "With spin–orbit coupling a gap in r²SCAN+rVV10 is usually too narrow, so it needn't be nearer the real one than the gap without."], "caution": "Some of these results are doubtful; see the notes after them.", "values": {"electron_mass_mₑ": 0.3, "electron_masses_by_direction_mₑ": {"normal to the ab plane": 0.22, "along b": 0.24, "along a": 0.65}, "electron_density_of_states_mass_mₑ": 0.4, "effective_density_of_conduction_states_at_300_K_per_cm3": 6.4e+18, "conduction_bottom_at": "zone-boundary point k = (0, 0, 0.5)", "distance_to_the_next_conduction_band_eV": 0.3, "hole_mass_mₑ": 0.22, "hole_masses_by_direction_mₑ": {"along b": 0.1, "along a": 0.28, "normal to the ab plane": 7.3}, "hole_density_of_states_mass_mₑ": 0.66, "effective_density_of_valence_states_at_300_K_per_cm3": 1.3e+19, "valence_top_at": "near k = (0.95, 0, −0.3)", "distance_to_the_next_valence_band_eV": 0.21}, "structure": {"cell": {"a": 15.173, "b": 4.582, "c": 11.147, "beta": 118.81}, "sites": [["Pb", "4i", 0.198, 0, 0.2928], ["Pb", "4i", 0.3879, 0, 0.0853], ["Te", "2a", 0, 0, 0], ["Te", "4i", 0.2007, 0, 0.7969], ["I", "4i", 0.4023, 0, 0.5929]], "relaxed_in": "r²SCAN+rVV10", "starting_structure": "a calculated one from the Alexandria database"}, "ground_state": {"method": "r²SCAN+rVV10", "program": "dft", "energy_above_hull_meV_per_atom": 21, "magnetic_order": "none"}, "notes_on_the_results": {"notes": ["Spin–orbit coupling, which is left out, takes much of HSE06's gap, so the real masses may be far from these, and even several times lighter."]}, "run_times": {"this_property": ["r²SCAN+rVV10 single point with band energies, 6 runs (9 atoms, 30 k-points): from 12 s (bands at 43 k-points) to 34 s (bands at 320 k-points) on 16 vCPUs, summing to 1.9 min.", "r²SCAN+rVV10 single point with band energies (9 atoms, 30 k-points, bands at 1 k-point): 11 s on 4 vCPUs (Intel Xeon).", "BoltzTraP2, band interpolation and Boltzmann transport (9 atoms, 5 bands, 779 irreducible k-points): 18 s on 4 vCPUs (Intel Xeon).", "Together these used 33 vCPU-minutes."]}}